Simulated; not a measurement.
{"formula": "C18H32CuN2O16", "space_group": "P-1", "property": "relaxed structure and formation energy", "method": {"name": "r²SCAN+rVV10", "program": "dft", "known_error": "On molecular and organic crystals with hydrogen in our tests, none with a Hubbard U, it put 14 formation energies 0.1 eV per atom below their measured enthalpies, and made volumes 5% too small, on average. Its competing phases and elements may have used any of our builds. Put on one zero, their energies agreed within 0.13 meV per atom in nine of ten, but about one magnetic run in fifty ended in another state."}, "notes": ["The hull is built from a list of measured and predicted phases of these elements, in the same method. Most of those were relaxed by a learned potential and then loosely by DFT, which in a few left the potential's cell as it was.", "In our tests the cohesive energies of 22 transition metals missed by 0.4 eV per atom on average, and a compound carries its elements' errors in proportion.", "The formation energy leaves out zero-point energy, which matters with so much hydrogen, and in our tests those of compounds rich in N–H bonds lay 0.06 to 0.19 eV per atom below their measured enthalpies.", "The cohesive energy is relative to free atoms, and not to free molecules.", "An organic compound can lie far above the hull and still keep, since its bonds change only over high barriers.", "The groups are judged by their atoms' distances, and leave out bonds to metals.", "A label such as H1 counts that element's sites, in the structure's order.", "The formation energy is relative to N₂ molecules, H₂ molecules, fcc Cu, graphite and O₂ molecules.", "Our list of phases has no other structure of this formula, so none was compared.", "r²SCAN binds monovalent Cu in oxides too weakly against divalent Cu and the metal, by about 0.1 eV for each Cu atom in our test against measurement. So it makes Cu₂O unstable against CuO and Cu, though the real one is stable.", "Without a U, the gap in r²SCAN+rVV10 of a compound with moments on an open d shell can be several times too narrow.", "r²SCAN+rVV10 can choose the wrong magnetic order, or give one to a crystal that really has none."], "caution": "Some of these results are doubtful; see the notes after them.", "values": {"formation_energy_eV_per_atom": -0.637, "energy_above_hull_meV_per_atom": 119, "cohesive_energy_eV_per_atom": 4.59, "band_gap_eV": 1.76, "gap_is_direct": true, "least_direct_gap_eV": 1.76, "density_g_per_cm3": 1.72, "volume_Å3_per_atom": 8.36, "magnetic_order": "ferromagnetic", "kind_of_order_is_decided_in_this_method": false, "net_moment_μB_per_formula_unit": 1.0, "covalent_groups_of_non_metals_per_formula_unit": {"C9H8NO4": 2, "H2O": 8}, "dimensions_of_bonding": 0, "is_polar": false, "nearest_neighbours_Å": {"H–O": 0.97, "N–H": 1.06, "H–C": 1.09, "C–O": 1.25, "N–C": 1.35, "C–C": 1.39, "Cu–O": 1.95}, "neighbours": {"N": "1 H at 1.06 Å and 2 C at 1.35 Å (C–N–C 127°)", "H1, H3, H9, H11, H14 and H15": "1 O at 0.99 to 1.00 Å, facing 1 O at 1.63 to 1.73 Å (O–H···O 166 to 175°)", "H2, H5, H6, H7, H10, H12 and H16": "1 C at 1.09 Å", "H4 and H13": "1 O at 0.97 to 0.98 Å, facing 1 O at 1.86 to 1.87 Å (O–H···O 170 to 173°)", "H8": "1 N at 1.06 Å, facing 1 O at 1.62 Å (N–H···O 167°)", "Cu": "6 O (4 at 1.95 and 2 at 2.47 Å) [CuO₆ octahedron, uneven bonds, angles 84 to 96°]", "C1 and C9": "2 O at 1.25 to 1.27 Å (126° apart) and 1 C at 1.50 to 1.51 Å", "C2 and C8": "3 H at 1.09 Å and 1 C at 1.48 to 1.49 Å", "C3 and C6": "3 C at 1.39 to 1.51 Å", "C4 and C7": "1 N at 1.35 Å and 2 C at 1.40 to 1.49 Å", "C5": "1 H at 1.09 Å and 2 C at 1.39 Å (C–C–C 123°)", "O1": "1 C at 1.26 Å and 1 Cu at 1.95 Å (C–O–Cu 131°)", "O2": "2 H at 0.99 Å (105° apart) and 1 Cu at 2.47 Å", "O3, O6 and O8": "1 C at 1.25 to 1.27 Å", "O4 and O7": "2 H at 0.97 to 1.00 Å (106 to 107° apart)", "O5": "2 H at 0.99 Å (107° apart) and 1 Cu at 1.95 Å"}, "lowest_mixture_of_other_formulas": [{"formula": "H2O", "space_group": "R-3", "share_of_atoms": 0.478, "formation_energy_eV_per_atom": -1.067, "structure_is_from": "the Materials Project"}, {"formula": "(NH4)4(CO3)(HCO3)2·H2O", "space_group": "Fmm2", "share_of_atoms": 0.268, "formation_energy_eV_per_atom": -0.915, "structure_is_from": "the Materials Project"}, {"formula": "C", "share_of_atoms": 0.239}, {"formula": "Cu", "share_of_atoms": 0.015}], "energy_above_that_mixture_meV_per_atom": 119}, "structure": {"cell": {"a": 6.489, "b": 9.081, "c": 10.789, "alpha": 111.63, "beta": 98.95, "gamma": 94.76}, "sites": [["N", "2i", 0.2695, 0.3221, 0.613], ["H", "2i", 0.0121, 0.2407, 0.881], ["H", "2i", 0.0255, 0.0253, 0.3724], ["H", "2i", 0.1494, 0.2873, 0.0266], ["H", "2i", 0.1888, 0.5962, 0.2052], ["H", "2i", 0.2359, 0.6107, 0.8824], ["H", "2i", 0.2328, 0.596, 0.4236], ["H", "2i", 0.2475, 0.0257, 0.4926], ["H", "2i", 0.2976, 0.2467, 0.667], ["H", "2i", 0.3274, 0.8849, 0.9466], ["H", "2i", 0.2757, 0.0314, 0.3332], ["H", "2i", 0.3155, 0.1714, 0.8318], ["H", "2i", 0.3224, 0.4258, 0.8651], ["H", "2i", 0.3269, 0.7504, 0.2122], ["H", "2i", 0.3715, 0.0329, 0.7065], ["H", "2i", 0.38, 0.0135, 0.0988], ["H", "2i", 0.5034, 0.5959, 0.8844], ["Cu", "1a", 0, 0, 0], ["C", "2i", 0.1368, 0.2894, 0.2514], ["C", "2i", 0.192, 0.0732, 0.4165], ["C", "2i", 0.1991, 0.3513, 0.404], ["C", "2i", 0.2188, 0.251, 0.4758], ["C", "2i", 0.242, 0.5159, 0.4774], ["C", "2i", 0.2963, 0.584, 0.6186], ["C", "2i", 0.3046, 0.4816, 0.6885], ["C", "2i", 0.3445, 0.5299, 0.8388], ["C", "2i", 0.3536, 0.7639, 0.6871], ["O", "2i", 0.0588, 0.1426, 0.1923], ["O", "2i", 0.135, 0.2143, 0.9308], ["O", "2i", 0.1631, 0.3864, 0.1955], ["O", "2i", 0.1853, 0.7062, 0.2137], ["O", "2i", 0.2709, 0.9266, 0.0305], ["O", "2i", 0.3155, 0.8415, 0.6139], ["O", "2i", 0.3954, 0.1516, 0.7577], ["O", "2i", 0.444, 0.8216, 0.8113]], "relaxed_in": "r²SCAN+rVV10", "before_relaxation": {"source": "a measured one from the Crystallography Open Database", "space_group": "P-1", "cell": {"a": 6.867, "b": 9.203, "c": 11.108, "alpha": 111.22, "beta": 102.55, "gamma": 96.83}, "sites": [["N", "2i", 0.2695, 0.3256, 0.6115], ["H", "2i", 0.0155, 0.2392, 0.8891], ["H", "2i", 0.0718, 0.0255, 0.3664], ["H", "2i", 0.163, 0.2879, 0.0144], ["H", "2i", 0.2171, 0.605, 0.1928], ["H", "2i", 0.2345, 0.5941, 0.8625], ["H", "2i", 0.2366, 0.5807, 0.4307], ["H", "2i", 0.2446, 0.0431, 0.4923], ["H", "2i", 0.279, 0.262, 0.655], ["H", "2i", 0.2999, 0.9002, 0.9511], ["H", "2i", 0.301, 0.0504, 0.3649], ["H", "2i", 0.3028, 0.1655, 0.8245], ["H", "2i", 0.3114, 0.4373, 0.8516], ["H", "2i", 0.3301, 0.7377, 0.1888], ["H", "2i", 0.3389, 0.0542, 0.7137], ["H", "2i", 0.3596, 0.0163, 0.0805], ["H", "2i", 0.4671, 0.5931, 0.8805], ["Cu", "1a", 0, 0, 0], ["C", "2i", 0.1585, 0.2879, 0.2528], ["C", "2i", 0.2098, 0.0775, 0.4199], ["C", "2i", 0.211, 0.3511, 0.4054], ["C", "2i", 0.2284, 0.2539, 0.4763], ["C", "2i", 0.2443, 0.5149, 0.4776], ["C", "2i", 0.2887, 0.5844, 0.617], ["C", "2i", 0.2974, 0.484, 0.6854], ["C", "2i", 0.3306, 0.5314, 0.8332], ["C", "2i", 0.3324, 0.7656, 0.6858], ["O", "2i", 0.0835, 0.1409, 0.1911], ["O", "2i", 0.1192, 0.2198, 0.9334], ["O", "2i", 0.1904, 0.3855, 0.2028], ["O", "2i", 0.2157, 0.6977, 0.194], ["O", "2i", 0.2639, 0.9392, 0.0228], ["O", "2i", 0.2873, 0.8373, 0.6131], ["O", "2i", 0.3578, 0.1535, 0.7609], ["O", "2i", 0.4141, 0.8274, 0.8104]]}}, "measured": ["Measured at 291 K: a = 6.867 Å, b = 9.203 Å, c = 11.108 Å, α = 111.22°, β = 102.55° and γ = 96.83° (Shi et al., Acta Crystallographica E, 2007; COD 2212426). The relaxed volume is 7.5% smaller. In the measured cell, the relaxed fractional coordinates put the farthest atom 0.34 Å from its measured place."], "notes_on_the_results": {"notes": ["DFT reaches this structure both by itself and after a learned potential has taken the relaxation's first steps. No distortion of lower symmetry was looked for, except any that an order of spins or orbitals brings, so the crystal may be unstable against one.", "The lowest orders that were compared lie within 1 meV per magnetic atom of each other, so in this method the crystal would order only below about 10 K, if at all, unless other pairs of spins couple more strongly.", "Its volume ends 7% smaller than in the measured structure from which it began. The calculation leaves out thermal and zero-point expansion.", "The strongest bonds, judged by their lengths, form separate CuC₁₈O₁₂N₂H₂₄ and H₂O groups, and the shortest contact between those is H–O at 1.62 Å. Between atoms other than H it is O–O at 2.63 Å.", "The magnetic order is undecided, since the lowest states are too close to rank with confidence.", "The band gap is direct, at the zone-boundary point k = (0, 0.5, −0.5). Both edges of the gap belong to the minority spin. The conduction bands are as low at the zone-boundary point k = (0, 0, 0.5), to within 0.01 eV. Here k is in the reciprocal axes of the conventional cell."]}, "run_times": {"relaxation_and_ground_state": ["The learned potential PET-MAD, first guess at the structure, which DFT may not use (69 atoms): 3.2 min on 4 vCPUs (AMD EPYC).", "r²SCAN+rVV10 single point, 24 runs: from 5 s (69 atoms, 12 k-points, light settings) to 56 s (138 atoms, 24 k-points, spin-polarised, light settings) on 16 vCPUs, summing to 7.4 min.", "r²SCAN+rVV10 relaxation, 8 runs (spin-polarised): from 18 s (69 atoms, 12 k-points, 2 steps) to 3.0 min (138 atoms, 12 k-points, 14 steps) on 16 vCPUs, summing to 9.2 min.", "r²SCAN+rVV10 single point with band energies, 2 runs (69 atoms, 96 k-points, spin-polarised): 61 s (bands at 54 k-points) and 79 s (bands at 87 k-points) on 16 vCPUs (AMD EPYC).", "Together these used 5.3 vCPU-hours."]}}